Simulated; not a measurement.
{"series": "Guests put into the same voids of amorphous Cu₅₀Ta₅₀, in which only the guest changes", "guest": "Ir", "host": "amorphous Cu₅₀Ta₅₀", "what": "One extra Ir atom, put in turn into each cell's roomiest void and the roomiest that lies 4.5 Å or more from that, and the lowest way that was found out of the place in which it comes to rest. That can be the site of a host atom, which it has pushed away. These are single hops, often uphill or with neighbours moving too, and not a path across the film.", "method": "Plane-wave PAW DFT in our DFT code, in neutral cells at the host's own lattice, with a Gaussian smearing of 0.1 eV and no vibrational terms. r²SCAN relaxed the atoms to about 0.025 eV/Å, and ran climbing-image elastic bands to 0.06, at the one k-point (¼, ¼, ¼) and without the program's default test that a top has only one unstable direction. Its energies are single points with a search for lower electronic states, on a shifted 2×2×2 mesh, with a smooth cutoff centred on 570 eV, and are extrapolated to no smearing. PBEsol and RPBE have the same structures, scaled to the host's volume in that functional, with no relaxation or search of their own, so a very low barrier can come out negative. They start from r²SCAN's state, or for a foreign guest from V to Ni afresh, with a moment on it.", "search": "The learned potential PET-MAD-S 1.6 let the guest fall, up to six times, to any lower state that it found within 2 Å or behind a barrier under 0.3 eV. It then pulled it in up to 16 directions until it rested in a well 2 Å or more away, and relaxed up to six of those paths. r²SCAN ran up to four of the lowest. From r²SCAN's start, another learned potential then made bands to up to 32 points around the guest, and r²SCAN ran up to three of the lowest. Where r²SCAN met a lower start, both searches proposed again from there, for up to six rounds in all. r²SCAN's lowest band from the last start that moves the guest 1.8 Å or more is given, with any that ends in a well preferred.", "definitions": "The solution energy is the cell's with the guest, less the host's and that of an atom of the guest's element. Where the host relaxed to a lower state once the guest was taken out, that state is the reference (host_settled_by_eV). The barrier is the path's top over its start, and the top over the element is the sum of those two. Any settling of the glass along the path counts in its top and end. An element's reference is its crystal, relaxed in each functional: face-centred cubic Ir. A rate is (kT/h) exp(−barrier/kT), with that prefactor assumed, for a guest that is already at the start. It ignores the hop back, and so is no rate of diffusion. Neighbours lie within 0.45 Å of the sum of the two covalent radii. Charges and volumes are Bader's, and are null where the program warned of unstable basins at or beside the guest, and for Be, whose charges proved erratic. Moments are Hirshfeld's, and in a host that is otherwise no magnet a small one on the cell alone may be an artefact. atoms_near lists those within 3.6 Å of the guest, by their x, y and z from it in Å. band is at the one k-point, and gives each image's distance of the guest from its start in Å, and its energy in eV. Of the other bands, an unfinished one was usually stopped as too high, so its top is no saddle, and one to no well ends under 0.05 eV below its top. band's_warnings are the program's own codes. estimated_change_at_a_relaxed_volume_eV comes from the pressures and the bulk modulus, and isn't included in any value.", "lab_check": "This missed its check. In 16 scored cases in glasses of metals alone, the main method's mean barrier was on average 48% from the measured activation energy of diffusion (Hahn et al., 1987; Dörner and Mehrer, 1991; Sharma et al., 1994; Faupel et al., 2003; Rigoni et al., 2024), and too low in all, where our mark was 20%. So these single hops' barriers and rates shouldn't be taken for those of long-range diffusion. Changes between guests in one glass were off by a mean of 0.18 eV, or 65% of their measured size, and 8 of the 8 over 0.3 eV had the right sign. Ag's mean barrier in CuZr was 32% over a doubtful measurement that we had set aside beforehand. No solution energy was checked.", "known_errors": "Sites differ, so in nitrides and carbides a case's mean solution energy has a standard error of about 0.24 eV (34% of its typical size), and its mean barrier one of 0.23 eV (18%). In other hosts those are 0.16 eV (26%) and 0.18 eV (16%). A missed path leaves a barrier too high, and a missed site leaves a solution energy too high and usually its barrier too low. A settling of the glass that no run exposed counts as binding, and leaves a solution energy too low. The later rounds of the search lowered the first round's top by over 0.1 eV in 161 of 791 voids. In 5% of hops the motion across the top is chiefly the host's, so the barrier of the guest's own step may differ. In 15 cases, a search twice as hard from another seed moved 90 solution energies by a mean of 0.24 eV (31% of their mean size): 22 down and 14 up by over 0.1 eV, and at worst by 2.0. It moved 88 barriers by a mean of 0.29 eV (22% of their mean size): 22 down and 24 up by over 0.1 eV, and at worst by 2.5. It moved those 15 cases' mean barriers by a mean of 0.16 eV (12% of their mean size). Going from the one k-point to the mesh moved 1309 barriers of voids and vacancies by a mean of 0.05 eV (5% of their mean size), and a 3×3×3 mesh then moved 16 voids' barriers by a mean of 0.02 eV (1% of their mean size). VASP's r²SCAN, on the same structures, differed from 23 barriers by a mean of 0.005 eV (0.5% of their mean size). The test of a top's order left 13 voids' barriers unchanged, 12 of them in metallic glasses. Three more, in trial cells of nitrides, gave no comparison, as the repeat found a lower start. No larger cell was tried.", "the_host": {"cells": "3 periodic cells with no surface, chosen from four or five for a low energy and no strong Bragg peak, though so small a cell can be partly ordered or demixed. Learned potentials quenched them from the melt (NEP89, under 1 GPa, at about 2 K/ps; PET-MAD-S 1.6 at about 50 K/ps). The learned PET-MAD-S 1.6 annealed each briefly and kept whichever of 550 or more local disturbances, swaps of unlike atoms among them, lowered it, and r²SCAN relaxed it to about zero stress. Such a glass can still settle further, and a deposited film can be more porous, less pure or crystalline.", "atoms_in_a_cell": {"Cu": 50, "Ta": 50}, "in_r²SCAN_without_spin": {"density_g_cm3": 13.54, "one_cell's_rough_bulk_modulus_GPa": 190, "states_at_the_Fermi_level_per_eV_and_atom": 0.66}}, "over_the_voids": {"solution_energy_eV": {"count": 6, "mean": {"PBEsol": -0.49, "RPBE": -0.5}, "r²SCAN's_range": [-1.42], "r²SCAN's_standard_error": 0.22, "methods'_agreement_beyond_0.05_eV": {"on_each_member's_sign": {"agree": 5, "disagree": 0, "too_close_to_tell": 1}, "on_each_pair's_order": {"agree": 14, "disagree": 1}}}, "barrier_eV": {"count": 6, "mean": {"r²SCAN": 1.65, "PBEsol": 1.62, "RPBE": 1.39}, "r²SCAN's_range": [0.94, 2.65], "r²SCAN's_standard_error": 0.3, "methods'_agreement_beyond_0.05_eV": {"on_each_member's_sign": {"agree": 6, "disagree": 0}, "on_each_pair's_order": {"agree": 14, "disagree": 1}}}, "top_over_the_element_eV": {"count": 6, "mean": {"r²SCAN": 0.99, "RPBE": 0.89}, "r²SCAN's_range": [0.46, 2.01], "r²SCAN's_standard_error": 0.22, "methods'_agreement_beyond_0.05_eV": {"on_each_member's_sign": {"agree": 6, "disagree": 0}, "on_each_pair's_order": {"agree": 13, "disagree": 0, "too_close_to_tell": 2}}}}, "voids": [{"cell": 1, "took_the_site_of_a_host_atom": "Cu", "solution_energy_eV": {"PBEsol": 0.12, "RPBE": 0.08}, "barrier_eV": {"PBEsol": 1.11, "RPBE": 0.78}, "top_over_the_element_eV": {"PBEsol": 1.23, "RPBE": 0.85}, "end_over_start_eV": {"RPBE": 0.48}, "log10_of_the_hop's_rate_per_s": {"100 °C": {"r²SCAN": -2.6, "PBEsol": -2.2, "RPBE": 2.4, "spread": 5.0}, "400 °C": {"r²SCAN": 4.6, "PBEsol": 4.8, "RPBE": 7.3, "spread": 2.7}}, "in_r²SCAN": {"start's_distance_from_the_void_Å": 2.1, "at_the_start": {"neighbours": {"Cu": {"count": 10, "shortest_Å": 2.55, "mean_Å": 2.77}, "Ta": {"count": 4, "shortest_Å": 2.51, "mean_Å": 2.73}}, "charge_e": -1.16, "volume_Å³": 19.0, "moment_μB": 0.0, "atoms_near": "Ta -0.03 -0.19 -2.51; Cu -1.44 -0.40 2.06; Cu 1.40 -1.98 -1.07; Ta -0.53 2.27 1.39; Cu 2.55 -0.67 0.68; Ta 0.63 -2.16 1.56; Cu 0.90 2.32 -1.19; Cu 2.38 0.40 -1.33; Cu 1.05 0.35 2.55; Cu 2.11 1.68 0.83; Cu -2.60 1.03 0.41; Cu -1.50 2.09 -1.26; Ta -1.21 -2.60 -0.70; Cu -2.54 -0.52 -1.41"}, "host_atoms_displaced_over_1_Å_at_the_start": {"Cu": 2}, "rise_in_the_cell's_pressure_on_insertion_GPa": 1.97, "estimated_change_at_a_relaxed_volume_eV": {"solution_energy": -0.1, "barrier": -0.07}, "at_the_top": {"neighbours": {"Cu": {"count": 7, "shortest_Å": 2.38, "mean_Å": 2.54}, "Ta": {"count": 4, "shortest_Å": 2.43, "mean_Å": 2.89}}, "charge_e": -1.09, "volume_Å³": 18.6, "moment_μB": 0.0}, "moving_most_across_the_top": "the guest", "at_the_end": {"neighbours": {"Cu": {"count": 7, "shortest_Å": 2.42, "mean_Å": 2.59}, "Ta": {"count": 5, "shortest_Å": 2.56, "mean_Å": 2.9}}, "charge_e": -1.2, "volume_Å³": 19.0, "moment_μB": 0.0}, "jump_Å": 2.42, "neighbours_left_behind": 7, "other_atoms_that_moved_over_1_Å": ["Cu 2.6", "Cu 2.4", "Cu 2.2", "Ta 2.0", "Ta 1.0"], "band": [[0.0, 0.0], [0.1, 0.54], [0.2, 0.99], [0.4, 0.36], [0.9, 0.38], [1.3, 0.52], [1.6, 0.82], [1.5, 0.87], [1.8, 1.14], [2.3, 0.92], [2.4, 0.75]], "other_bands'_tops_eV": ["1.71 (unfinished)", "1.79 (unfinished)", "2.02 (unfinished)", "2.42 (unfinished)"], "moved_with_spin": false, "rise_in_the_cell's_pressure_from_start_to_top_GPa": 0.65}}, {"cell": 1, "solution_energy_eV": {"r²SCAN": -0.47, "PBEsol": -0.33, "RPBE": -0.45}, "barrier_eV": {"r²SCAN": 0.94, "PBEsol": 0.86, "RPBE": 0.69}, "top_over_the_element_eV": {"r²SCAN": 0.46, "PBEsol": 0.53, "RPBE": 0.24}, "end_over_start_eV": {"r²SCAN": 0.36, "PBEsol": 0.33, "RPBE": 0.27}, "log10_of_the_hop's_rate_per_s": {"100 °C": {"r²SCAN": 0.3, "PBEsol": 1.3, "RPBE": 3.6, "spread": 3.3}, "400 °C": {"r²SCAN": 6.1, "PBEsol": 6.7, "RPBE": 8.0, "spread": 1.9}}, "in_r²SCAN": {"start's_distance_from_the_void_Å": 0.6, "at_the_start": {"neighbours": {"Cu": {"count": 5, "shortest_Å": 2.48, "mean_Å": 2.65}, "Ta": {"count": 6, "shortest_Å": 2.45, "mean_Å": 2.72}}, "charge_e": -1.53, "volume_Å³": 19.6, "moment_μB": 0.0, "atoms_near": "Ta 1.81 -1.59 -0.47; Cu -1.67 1.25 -1.35; Cu 0.97 -0.98 2.07; Ta -1.00 1.59 1.69; Cu 0.46 2.41 -0.68; Ta -2.54 -0.70 0.37; Ta -0.74 -1.32 -2.28; Cu 0.66 0.95 -2.60; Cu 2.50 1.06 -1.08; Ta -0.51 -2.90 0.27; Ta 1.95 1.46 1.76"}, "host_atoms_displaced_over_1_Å_at_the_start": {"Ta": 1}, "rise_in_the_cell's_pressure_on_insertion_GPa": 2.03, "estimated_change_at_a_relaxed_volume_eV": {"solution_energy": -0.1, "barrier": -0.04}, "at_the_top": {"neighbours": {"Cu": {"count": 2, "shortest_Å": 2.48, "mean_Å": 2.56}, "Ta": {"count": 8, "shortest_Å": 2.41, "mean_Å": 2.83}}, "charge_e": -1.68, "volume_Å³": 20.9, "moment_μB": 0.0, "atoms_near": "Ta -2.33 0.49 0.35; Cu 1.72 0.15 1.78; Ta 0.59 -2.40 -0.35; Ta 2.37 0.14 -0.89; Cu -0.83 2.03 -1.47; Ta -0.20 2.40 1.44; Ta 0.32 -0.41 -2.80; Ta -0.83 -0.18 2.82; Ta -2.00 -1.74 -1.55; Cu 1.30 2.93 -0.74; Ta -2.30 -2.44 1.12"}, "moving_most_across_the_top": "the guest", "at_the_end": {"neighbours": {"Cu": {"count": 2, "shortest_Å": 2.44, "mean_Å": 2.55}, "Ta": {"count": 9, "shortest_Å": 2.46, "mean_Å": 2.87}}, "charge_e": -1.74, "volume_Å³": 21.0, "moment_μB": 0.0}, "jump_Å": 2.14, "neighbours_left_behind": 5, "other_atoms_that_moved_over_1_Å": ["Ta 1.3"], "band": [[0.0, 0.0], [0.1, 0.1], [0.5, 0.47], [0.8, 0.34], [0.9, 0.39], [1.1, 0.72], [1.3, 0.97], [1.7, 0.69], [1.9, 0.49], [2.1, 0.38]], "other_bands'_tops_eV": ["0.97", "1.05", "1.05", "1.08", "1.08 (unfinished)"], "moved_with_spin": false, "rise_in_the_cell's_pressure_from_start_to_top_GPa": 0.38}}, {"cell": 2, "took_the_site_of_a_host_atom": "Cu", "solution_energy_eV": {"r²SCAN": -0.23, "PBEsol": -0.11, "RPBE": -0.14}, "barrier_eV": {"r²SCAN": 0.99, "PBEsol": 1.05, "RPBE": 0.88}, "top_over_the_element_eV": {"r²SCAN": 0.77, "PBEsol": 0.93, "RPBE": 0.74}, "end_over_start_eV": {"r²SCAN": -0.64, "PBEsol": -0.56, "RPBE": -0.56}, "log10_of_the_hop's_rate_per_s": {"100 °C": {"r²SCAN": -0.5, "PBEsol": -1.2, "RPBE": 1.0, "spread": 2.2}, "400 °C": {"r²SCAN": 5.7, "PBEsol": 5.3, "RPBE": 6.6, "spread": 1.3}}, "in_r²SCAN": {"start's_distance_from_the_void_Å": 2.3, "at_the_start": {"neighbours": {"Cu": {"count": 7, "shortest_Å": 2.5, "mean_Å": 2.64}, "Ta": {"count": 5, "shortest_Å": 2.5, "mean_Å": 2.89}}, "charge_e": -1.2, "volume_Å³": 19.5, "moment_μB": 0.0}, "host_atoms_displaced_over_1_Å_at_the_start": {"Cu": 4}, "rise_in_the_cell's_pressure_on_insertion_GPa": 1.77, "estimated_change_at_a_relaxed_volume_eV": {"solution_energy": -0.08, "barrier": -0.05}, "at_the_top": {"neighbours": {"Cu": {"count": 4, "shortest_Å": 2.45, "mean_Å": 2.66}, "Ta": {"count": 7, "shortest_Å": 2.45, "mean_Å": 2.81}}, "charge_e": -1.61, "volume_Å³": 20.5, "moment_μB": 0.0, "atoms_near": "Ta 1.79 -1.36 -0.95; Cu -0.33 0.55 2.36; Cu 0.85 2.05 1.10; Ta -2.53 -0.07 -0.01; Ta -0.80 0.21 -2.53; Cu 1.03 1.96 -1.70; Ta -1.12 -2.35 -1.25; Ta -1.50 2.44 -0.49; Cu 2.78 0.94 -0.09; Ta 2.19 -0.86 2.00; Ta -0.11 -2.83 1.30"}, "moving_most_across_the_top": "Cu, 2.5 Å from the guest", "at_the_end": {"neighbours": {"Cu": {"count": 2, "shortest_Å": 2.48, "mean_Å": 2.53}, "Ta": {"count": 10, "shortest_Å": 2.53, "mean_Å": 2.9}}, "charge_e": -1.7, "volume_Å³": 20.8, "moment_μB": 0.0}, "jump_Å": 2.21, "neighbours_left_behind": 6, "other_atoms_that_moved_over_1_Å": ["Cu 2.7", "Cu 2.5"], "band": [[0.0, 0.0], [0.1, 0.14], [0.2, 0.19], [0.5, 0.39], [0.7, 0.55], [1.1, 0.82], [1.4, 1.02], [1.8, 0.66], [2.1, -0.11], [2.1, -0.49], [2.2, -0.64]], "other_bands'_tops_eV": ["1.06", "1.06", "1.52", "1.56 (unfinished)", "1.61 (unfinished)", "1.69 (unfinished)"], "moved_with_spin": false, "rise_in_the_cell's_pressure_from_start_to_top_GPa": 0.46}}, {"cell": 2, "took_the_site_of_a_host_atom": "Cu", "solution_energy_eV": {"r²SCAN": -0.64, "PBEsol": -0.45, "RPBE": -0.36}, "barrier_eV": {"r²SCAN": 2.65, "PBEsol": 2.55, "RPBE": 2.3}, "top_over_the_element_eV": {"r²SCAN": 2.01, "PBEsol": 2.1, "RPBE": 1.94}, "end_over_start_eV": {"r²SCAN": 1.93, "PBEsol": 1.83, "RPBE": 1.62}, "log10_of_the_hop's_rate_per_s": {"100 °C": {"r²SCAN": -23.0, "PBEsol": -21.5, "RPBE": -18.2, "spread": 4.8}, "400 °C": {"r²SCAN": -6.7, "PBEsol": -5.9, "RPBE": -4.1, "spread": 2.6}}, "in_r²SCAN": {"start's_distance_from_the_void_Å": 3.8, "at_the_start": {"neighbours": {"Cu": {"count": 6, "shortest_Å": 2.53, "mean_Å": 2.66}, "Ta": {"count": 7, "shortest_Å": 2.55, "mean_Å": 2.94}}, "charge_e": -1.39, "volume_Å³": 20.1, "moment_μB": 0.0, "atoms_near": "Cu -1.35 1.25 -1.74; Ta -1.56 -1.20 1.62; Cu 1.24 -1.43 -1.85; Cu 1.50 -0.92 1.98; Ta 1.45 1.40 -1.72; Cu 2.63 -0.56 -0.12; Cu -0.01 1.18 2.45; Cu 1.96 1.49 1.22; Ta -1.46 -2.10 -1.18; Ta 0.71 -2.82 0.29; Ta -0.10 2.98 0.06; Ta -2.30 1.65 1.54; Ta -3.38 0.17 -0.61"}, "host_atoms_displaced_over_1_Å_at_the_start": {"Cu": 3}, "rise_in_the_cell's_pressure_on_insertion_GPa": 1.63, "estimated_change_at_a_relaxed_volume_eV": {"solution_energy": -0.07, "barrier": -0.09}, "at_the_top": {"neighbours": {"Cu": {"count": 5, "shortest_Å": 2.49, "mean_Å": 2.57}, "Ta": {"count": 7, "shortest_Å": 2.5, "mean_Å": 2.95}}, "charge_e": -1.33, "volume_Å³": 19.8, "moment_μB": 0.0, "atoms_near": "Cu -0.05 -1.67 -1.85; Ta -1.95 0.43 1.51; Cu 0.55 0.62 2.38; Cu -0.67 0.52 -2.38; Ta 0.69 2.32 -0.94; Cu 2.40 0.63 0.80; Cu 1.66 -1.63 1.37; Ta -1.05 -2.35 0.95; Ta 2.01 0.14 -2.11; Ta -2.75 -1.07 -1.02; Ta -2.56 1.91 -0.69; Ta -0.76 3.14 1.25"}, "moving_most_across_the_top": "Cu, 2.7 Å from the guest", "at_the_end": {"neighbours": {"Cu": {"count": 5, "shortest_Å": 2.51, "mean_Å": 2.61}, "Ta": {"count": 7, "shortest_Å": 2.49, "mean_Å": 2.89}}, "charge_e": -1.54, "volume_Å³": 19.7, "moment_μB": 0.0}, "jump_Å": 2.92, "neighbours_left_behind": 7, "other_atoms_that_moved_over_1_Å": ["Cu 2.4", "Cu 2.0", "Ta 1.8", "Cu 1.4", "Cu 1.3", "Cu 1.2", "Cu 1.2", "Ta 1.1", "Ta 1.1", "Cu 1.1", "Cu 1.0"], "band": [[0.0, 0.0], [0.1, 1.3], [0.6, 2.19], [0.6, 1.85], [1.3, 2.62], [1.7, 1.96], [2.0, 2.41], [2.4, 2.15], [2.9, 1.83], [2.6, 2.45], [2.9, 1.92]], "band's_warnings": ["neb_end_point"], "other_bands'_tops_eV": ["2.79", "2.81", "2.75 (unfinished)", "3.22 (unfinished)", "3.77 (unfinished)"], "moved_with_spin": false, "rise_in_the_cell's_pressure_from_start_to_top_GPa": 0.9}}, {"cell": 3, "took_the_site_of_a_host_atom": "Cu", "solution_energy_eV": {"r²SCAN": -1.42, "PBEsol": -1.22, "RPBE": -1.16}, "barrier_eV": {"r²SCAN": 2.33, "PBEsol": 2.32, "RPBE": 2.01}, "top_over_the_element_eV": {"r²SCAN": 0.91, "RPBE": 0.85}, "end_over_start_eV": {"PBEsol": -0.19, "RPBE": -0.22}, "log10_of_the_hop's_rate_per_s": {"100 °C": {"r²SCAN": -18.6, "PBEsol": -18.5, "RPBE": -14.3, "spread": 4.3}, "400 °C": {"r²SCAN": -4.3, "PBEsol": -4.2, "RPBE": -1.9, "spread": 2.4}}, "in_r²SCAN": {"start's_distance_from_the_void_Å": 4.4, "at_the_start": {"neighbours": {"Cu": {"count": 6, "shortest_Å": 2.49, "mean_Å": 2.66}, "Ta": {"count": 6, "shortest_Å": 2.67, "mean_Å": 2.85}}, "charge_e": -1.34, "volume_Å³": 20.0, "moment_μB": 0.0, "atoms_near": "Cu -1.56 -1.82 0.68; Cu -1.19 0.29 2.34; Cu 1.28 -0.82 2.18; Ta 2.66 -0.11 -0.16; Cu 1.27 2.09 -1.07; Cu 0.54 0.18 -2.62; Ta -1.75 1.07 -1.77; Cu -0.87 -1.59 -2.14; Ta 1.21 1.81 1.79; Ta 1.05 -2.62 0.08; Ta -1.07 2.55 0.66; Ta -3.16 0.42 0.58"}, "host_atoms_displaced_over_1_Å_at_the_start": {"Cu": 4}, "rise_in_the_cell's_pressure_on_insertion_GPa": 1.51, "estimated_change_at_a_relaxed_volume_eV": {"solution_energy": -0.05, "barrier": -0.1}, "at_the_top": {"neighbours": {"Cu": {"count": 5, "shortest_Å": 2.45, "mean_Å": 2.64}, "Ta": {"count": 6, "shortest_Å": 2.5, "mean_Å": 2.91}}, "charge_e": -1.27, "volume_Å³": 20.7, "moment_μB": 0.0, "atoms_near": "Cu -1.97 -0.88 1.16; Cu -0.16 -1.45 -1.99; Ta -0.64 2.33 -0.62; Cu 1.62 -1.84 0.70; Ta 2.24 1.32 -0.14; Cu 1.78 0.26 2.13; Ta -2.74 -0.14 -1.08; Cu 1.07 1.08 -2.54; Ta -0.85 1.45 2.51; Ta -0.19 -1.26 2.85; Cu -0.40 -3.20 0.68; Ta 2.58 -1.20 -1.67"}, "moving_most_across_the_top": "Cu, 4.4 Å from the guest", "at_the_end": {"neighbours": {"Cu": {"count": 4, "shortest_Å": 2.7, "mean_Å": 2.78}, "Ta": {"count": 8, "shortest_Å": 2.55, "mean_Å": 2.85}}, "charge_e": -1.62, "volume_Å³": 21.2, "moment_μB": 0.0}, "jump_Å": 2.71, "neighbours_left_behind": 6, "other_atoms_that_moved_over_1_Å": ["Cu 2.8", "Cu 2.5"], "band": [[0.0, 0.0], [0.1, 0.28], [0.5, 1.39], [1.5, 2.22], [1.7, 2.3], [2.3, 2.02], [2.7, 1.09], [2.7, 0.98], [2.6, 0.58], [2.7, -0.02], [2.7, -0.22]], "other_bands'_tops_eV": ["2.35", "2.74", "2.61 (unfinished)", "3.28 (unfinished)", "4.68 (unfinished)"], "moved_with_spin": false, "rise_in_the_cell's_pressure_from_start_to_top_GPa": 1.02}}, {"cell": 3, "took_the_site_of_a_host_atom": "Cu", "doubts": ["Some of these results are doubtful; see the notes after them."], "solution_energy_eV": {"PBEsol": -0.93, "RPBE": -0.97}, "barrier_eV": {"PBEsol": 1.81, "RPBE": 1.67}, "top_over_the_element_eV": {"PBEsol": 0.88, "RPBE": 0.7}, "end_over_start_eV": {"PBEsol": -0.28, "RPBE": -0.27}, "log10_of_the_hop's_rate_per_s": {"100 °C": {"r²SCAN": -12.2, "PBEsol": -11.5, "RPBE": -9.7, "spread": 2.5}, "400 °C": {"r²SCAN": -0.8, "PBEsol": -0.4, "RPBE": 0.6, "spread": 1.4}}, "in_r²SCAN": {"start's_distance_from_the_void_Å": 1.5, "at_the_start": {"neighbours": {"Cu": {"count": 5, "shortest_Å": 2.67, "mean_Å": 2.85}, "Ta": {"count": 7, "shortest_Å": 2.52, "mean_Å": 2.8}}, "charge_e": -1.57, "volume_Å³": 21.2, "moment_μB": 0.0}, "host_atoms_displaced_over_1_Å_at_the_start": {"Cu": 3, "Ta": 1}, "rise_in_the_cell's_pressure_on_insertion_GPa": 1.85, "estimated_change_at_a_relaxed_volume_eV": {"solution_energy": -0.08, "barrier": -0.08}, "at_the_top": {"neighbours": {"Cu": {"count": 5, "shortest_Å": 2.43, "mean_Å": 2.59}, "Ta": {"count": 6, "shortest_Å": 2.57, "mean_Å": 2.8}}, "charge_e": -1.41, "volume_Å³": 19.6, "moment_μB": 0.0, "atoms_near": "Cu -0.38 -1.64 -1.75; Cu -1.47 -2.05 0.44; Ta -0.79 2.38 0.53; Cu 1.54 -1.01 1.81; Cu 1.21 1.87 -1.39; Ta 2.57 -0.46 -0.59; Ta -0.89 -0.11 2.53; Cu 1.55 1.66 1.54; Ta -1.53 1.07 -2.09; Ta -2.92 0.25 0.29; Ta 1.28 -2.88 -0.16; Cu 0.62 0.00 -3.13; Cu -0.03 -2.80 2.19"}, "moving_most_across_the_top": "Cu, 4.0 Å from the guest", "at_the_end": {"neighbours": {"Cu": {"count": 5, "shortest_Å": 2.49, "mean_Å": 2.65}, "Ta": {"count": 7, "shortest_Å": 2.6, "mean_Å": 2.84}}, "charge_e": -1.51, "volume_Å³": 19.9, "moment_μB": 0.0}, "jump_Å": 2.58, "neighbours_left_behind": 6, "other_atoms_that_moved_over_1_Å": ["Cu 2.8", "Cu 2.6", "Ta 2.6", "Ta 2.3", "Cu 2.3", "Cu 2.3", "Cu 1.9"], "band": [[0.0, 0.0], [0.4, 0.33], [1.0, 1.27], [1.6, 1.46], [2.1, 1.78], [2.4, 1.82], [2.4, 1.52], [2.5, 1.01], [2.5, 0.53], [2.6, 0.0], [2.6, -0.17]], "other_bands'_tops_eV": ["2.21 (unfinished)", "2.62 (unfinished)", "3.56 (unfinished)"], "moved_with_spin": false, "rise_in_the_cell's_pressure_from_start_to_top_GPa": 0.74}, "notes_on_the_results": {"doubts": ["The motion across the top is chiefly that of other atoms, so the barrier of the hopping atom's own step may differ."]}}], "run_times": ["a search for paths on the learned potential PET-MAD-S 1.6 (101 atoms): 4,156 s on 16 vCPUs (AMD EPYC).", "r²SCAN relaxations and elastic bands in our DFT code, for a guest in a void, 14 runs (101 atoms): 50 to 157 s each on one H200.", "searches for saddles and their ends with a learned potential, and not DFT, 7 runs (101 atoms): 81 to 155 s each on one shared H100.", "searches for lower electronic states, and single points in r²SCAN, PBEsol and RPBE, in our DFT code, 6 runs (101 atoms): 149 to 170 s each on one H200.", "a search for paths on the learned potential PET-MAD-S 1.6 (101 atoms): 2,560 s on 4 vCPUs (AMD EPYC).", "r²SCAN relaxation of an element's crystal in our DFT code (1 atoms): 9 s on 8 vCPUs (AMD EPYC).", "PBEsol relaxation of an element's crystal in our DFT code (1 atoms): 7 s on 8 vCPUs (AMD EPYC).", "RPBE relaxation of an element's crystal in our DFT code (1 atoms): 7 s on 8 vCPUs (AMD EPYC).", "searches for lower electronic states, and single points in r²SCAN, PBEsol and RPBE, in our DFT code, 3 runs (100 atoms): 1,869 to 2,072 s each on 16 vCPUs (AMD EPYC)."]}